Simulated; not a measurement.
{"material": "amorphous Ga₀.₆Zr₀.₄O₁.₇ on Si", "family": "amorphous insulators on silicon, germanium and other cubic channels", "design": {"channel": "Si", "host": "Ga", "guest": "Zr", "share": 0.4, "nitrogen": 0}, "what": "one periodic stack of amorphous Ga₀.₆Zr₀.₄O₁.₇ and Si(001), with two interfaces", "formula": "Ga28Zr19O96Si88", "method": "A stack is periodic, with two abrupt interfaces on Si(001), and has no native oxide, interlayer, hydrogen or fixed charge. The insulator has just enough extra anions to take the electrons of the faces' cut bonds. The insulator was melted and quenched between the faces by the learned potential PET-MAD, with every mass set to 25 u, under restraints that keep the channel whole, its back bonds free of anions, the anions apart and the film unpolarised. Then r²SCAN relaxed it for up to about eight steps at one k-point, with the channel's inner planes held, and lined up the two sides by the potentials at their atoms. The insulator's edges are medians over 6 cells of the glass alone, which PET-MAD quenched and r²SCAN relaxed. They are from PBE0 with 1/ε∞ of exact exchange, in one snapshot of PET-MAD's zero-point and 300 K vibrations. The channel's edges are HSE06's at r²SCAN's lattice, with the valence edge raised as spin–orbit coupling raises r²SCAN's. The code is our DFT code, but for the channel's lattice and spin–orbit shift and the glass's ε∞, which are VASP's.", "check_against_measurements": {"summary": "This method failed its check, against internal photoemission from one group on 12 channels and photoemission from seven groups on silicon. Between channels, a change in the insulator's conduction edge over the channel's valence edge was 0.68 eV off (root mean square), where 0.5 was allowed and predicting no change gives 0.70. A change of insulator was 0.69 eV off for electrons, against 0.64, and 0.87 for holes, against 0.92. Without silica, both were about twice as far off as predicting no change. Against internal photoemission, the conduction edges of insulators other than silica lay 0.5 eV too low on silicon, on average, and 0.5 eV too high on germanium. Barriers for holes were 0.7 eV too high on average, and Al₂O₃'s and HfO₂'s on silicon 0.9 to 2.3 eV too high. Nine of the alloy channels weren't compared, SiGe among them. The channel's gap, which the barrier for electrons subtracts, is unchecked, as are the density, the permittivity and the bonds.", "properties": {}}, "caveats": ["The potential feels no long-range field, and it sets where the ions near the interface end up, and so the interface's dipole. Melting eight pairs again in r²SCAN moved their mean barriers by up to 0.7 eV, and the standard errors leave that out.", "A stack has a gap if r²SCAN gives it over 0.3 eV at its one k-point. The others are averaged in, and the mean is unsound if they are the majority.", "By our own rule, a cell is partly crystallised if its cations' strongest Bragg peak is over half a perfect crystal's. Glassy ones have 0.15 to 0.4 of it, and some lie between.", "The hybrid's gaps of these glasses can miss those of real films by about 2 eV either way. Silica's is 9.9 eV against a measured 8.9 (Afanas'ev and Stesmans, 2000)."], "this_stack": {"electron_barrier_ev": -0.15, "hole_barrier_ev": 4.321, "r2scan_gap_at_one_k_point_ev": 0.316}, "mean_of_all_stacks": {"electron_barrier_ev": -0.024, "hole_barrier_ev": 4.195, "percent_with_a_gap": 70.0}, "partly_crystallised": false, "strongest_bragg_peak_of_the_cations": 0.167, "mean_atom_of_the_channel_faces": {"bonds_to_insulator_anions": 2.0, "bonds_to_insulator_cations": 0.0, "bonds_along_the_face": 0.0, "share_with_under_four_bonds": 0.0}, "largest_force_left_ev_angstrom": 0.091, "quench_ps": 14.7, "structure_from_learned_potential": {"lattice_angstrom": [[10.88, 0.0, 0.0], [0.0, 10.88, 0.0], [0.0, 0.0, 32.012]], "sites_fractional": [["Si", 0.9942, 0.9886, 0.4243], ["Si", 0.2662, 0.2614, 0.4245], ["Si", 0.0353, 0.5234, 0.4279], ["Si", 0.2461, 0.7315, 0.4238], ["Si", 0.5177, 0.0257, 0.4223], ["Si", 0.7381, 0.219, 0.4285], ["Si", 0.4718, 0.4696, 0.4263], ["Si", 0.768, 0.7794, 0.4267], ["Si", 0.1275, 0.3758, 0.3831], ["Si", 0.38, 0.1328, 0.3798], ["Si", 0.1377, 0.8792, 0.3835], ["Si", 0.38, 0.618, 0.3814], ["Si", 0.6291, 0.3704, 0.387], ["Si", 0.8798, 0.1261, 0.3825], ["Si", 0.6247, 0.8776, 0.3824], ["Si", 0.8752, 0.6238, 0.3877], ["Si", 0.0019, 0.2529, 0.3405], ["Si", 0.2541, 0.0044, 0.3397], ["Si", 0.0009, 0.7513, 0.3424], ["Si", 0.2498, 0.4994, 0.3392], ["Si", 0.5067, 0.2559, 0.3394], ["Si", 0.7524, 0.0005, 0.3398], ["Si", 0.5021, 0.7491, 0.3405], ["Si", 0.7504, 0.5006, 0.3433], ["Si", 0.125, 0.125, 0.2974], ["Si", 0.375, 0.375, 0.2974], ["Si", 0.125, 0.625, 0.2974], ["Si", 0.375, 0.875, 0.2974], ["Si", 0.625, 0.125, 0.2974], ["Si", 0.875, 0.375, 0.2974], ["Si", 0.625, 0.625, 0.2974], ["Si", 0.875, 0.875, 0.2974], ["Si", 0.0, 0.0, 0.2549], ["Si", 0.25, 0.25, 0.2549], ["Si", 0.0, 0.5, 0.2549], ["Si", 0.25, 0.75, 0.2549], ["Si", 0.5, 0.0, 0.2549], ["Si", 0.75, 0.25, 0.2549], ["Si", 0.5, 0.5, 0.2549], ["Si", 0.75, 0.75, 0.2549], ["Si", 0.125, 0.375, 0.2124], ["Si", 0.375, 0.125, 0.2124], ["Si", 0.125, 0.875, 0.2124], ["Si", 0.375, 0.625, 0.2124], ["Si", 0.625, 0.375, 0.2124], ["Si", 0.875, 0.125, 0.2124], ["Si", 0.625, 0.875, 0.2124], ["Si", 0.875, 0.625, 0.2124], ["Si", 0.0, 0.25, 0.1699], ["Si", 0.25, 0.0, 0.1699], ["Si", 0.0, 0.75, 0.1699], ["Si", 0.25, 0.5, 0.1699], ["Si", 0.5, 0.25, 0.1699], ["Si", 0.75, 0.0, 0.1699], ["Si", 0.5, 0.75, 0.1699], ["Si", 0.75, 0.5, 0.1699], ["Si", 0.125, 0.125, 0.1274], ["Si", 0.375, 0.375, 0.1274], ["Si", 0.125, 0.625, 0.1274], ["Si", 0.375, 0.875, 0.1274], ["Si", 0.625, 0.125, 0.1274], ["Si", 0.875, 0.375, 0.1274], ["Si", 0.625, 0.625, 0.1274], ["Si", 0.875, 0.875, 0.1274], ["Si", 0.9966, 0.004, 0.0842], ["Si", 0.2519, 0.2465, 0.0822], ["Si", 0.0027, 0.4984, 0.0834], ["Si", 0.25, 0.7481, 0.0832], ["Si", 0.4975, 0.0047, 0.0834], ["Si", 0.7472, 0.2489, 0.0842], ["Si", 0.5019, 0.5014, 0.0837], ["Si", 0.7469, 0.7484, 0.0855], ["Si", 0.1233, 0.3676, 0.0389], ["Si", 0.3791, 0.1268, 0.0354], ["Si", 0.1192, 0.8759, 0.0424], ["Si", 0.3806, 0.6248, 0.0392], ["Si", 0.6268, 0.3755, 0.0406], ["Si", 0.8653, 0.1226, 0.0402], ["Si", 0.6219, 0.8733, 0.0437], ["Si", 0.8712, 0.6251, 0.0429], ["Si", 0.9696, 0.262, 0.9964], ["Si", 0.2602, 0.9758, 0.9979], ["Si", 0.9676, 0.7743, 0.0016], ["Si", 0.2746, 0.4749, 0.9996], ["Si", 0.4921, 0.2794, 0.9919], ["Si", 0.7561, 0.9749, 0.998], ["Si", 0.4836, 0.7789, 0.9963], ["Si", 0.7724, 0.4803, 0.999], ["O", 0.2243, 0.879, 0.8336], ["O", 0.9154, 0.8195, 0.6432], ["O", 0.397, 0.5671, 0.5602], ["O", 0.9961, 0.1928, 0.9526], ["O", 0.1979, 0.1825, 0.4599], ["O", 0.7753, 0.9111, 0.804], ["O", 0.0168, 0.7554, 0.7241], ["O", 0.5409, 0.7782, 0.9495], ["O", 0.5152, 0.4656, 0.7895], ["O", 0.7383, 0.7763, 0.4766], ["O", 0.6397, 0.4543, 0.7179], ["Zr", 0.588, 0.8737, 0.5695], ["Zr", 0.9738, 0.457, 0.8489], ["O", 0.6061, 0.0093, 0.6182], ["O", 0.9076, 0.5874, 0.5935], ["Zr", 0.1996, 0.6877, 0.7141], ["O", 0.0063, 0.6272, 0.8097], ["Ga", 0.774, 0.058, 0.8332], ["O", 0.532, 0.5287, 0.8796], ["Zr", 0.0123, 0.5573, 0.5341], ["O", 0.6833, 0.0055, 0.9551], ["O", 0.5377, 0.8397, 0.7693], ["O", 0.3962, 0.8661, 0.673], ["O", 0.0539, 0.0055, 0.6941], ["O", 0.8705, 0.4335, 0.5343], ["Zr", 0.5157, 0.2062, 0.8871], ["O", 0.8085, 0.2451, 0.4716], ["Ga", 0.9686, 0.6501, 0.6425], ["O", 0.7912, 0.6943, 0.772], ["O", 0.1404, 0.6404, 0.6534], ["O", 0.5493, 0.0773, 0.7074], ["O", 0.3797, 0.6208, 0.7205], ["Ga", 0.062, 0.9968, 0.8376], ["Ga", 0.195, 0.0599, 0.6546], ["O", 0.3651, 0.8697, 0.99], ["O", 0.6301, 0.7156, 0.7006], ["O", 0.857, 0.3539, 0.8861], ["O", 0.63, 0.1173, 0.4373], ["O", 0.3724, 0.3139, 0.8542], ["O", 0.9769, 0.7221, 0.5078], ["Zr", 0.2857, 0.9436, 0.8968], ["Ga", 0.6185, 0.2947, 0.6944], ["O", 0.292, 0.3651, 0.6137], ["O", 0.7673, 0.9068, 0.5564], ["O", 0.8468, 0.4399, 0.784], ["O", 0.228, 0.5279, 0.9558], ["O", 0.0805, 0.3657, 0.8036], ["O", 0.0902, 0.3128, 0.8762], ["O", 0.5639, 0.7559, 0.6145], ["Ga", 0.882, 0.9355, 0.6011], ["O", 0.4063, 0.5936, 0.6416], ["Ga", 0.4228, 0.4907, 0.8391], ["Ga", 0.3784, 0.878, 0.5001], ["O", 0.7563, 0.1616, 0.7867], ["O", 0.7288, 0.8191, 0.8814], ["O", 0.6392, 0.3247, 0.8513], ["Ga", 0.4679, 0.4816, 0.7343], ["O", 0.4306, 0.3346, 0.697], ["O", 0.66, 0.5197, 0.6343], ["Ga", 0.4101, 0.2831, 0.6404], ["O", 0.1231, 0.5374, 0.7381], ["Zr", 0.1589, 0.7039, 0.8441], ["Ga", 0.3184, 0.0453, 0.5751], ["Zr", 0.5964, 0.9097, 0.9082], ["O", 0.6417, 0.0758, 0.8686], ["O", 0.2798, 0.2963, 0.7684], ["Zr", 0.9305, 0.5856, 0.7535], ["Ga", 0.6895, 0.8135, 0.7501], ["Ga", 0.9609, 0.2198, 0.8989], ["O", 0.6333, 0.546, 0.5551], ["O", 0.7813, 0.9341, 0.7191], ["O", 0.0128, 0.0105, 0.4763], ["O", 0.9953, 0.9229, 0.5594], ["O", 0.0202, 0.2073, 0.5383], ["Ga", 0.1355, 0.1104, 0.5069], ["Ga", 0.7133, 0.0879, 0.7355], ["Zr", 0.943, 0.2233, 0.6663], ["Ga", 0.1342, 0.3667, 0.7494], ["O", 0.8761, 0.3769, 0.9863], ["O", 0.2305, 0.946, 0.5259], ["Ga", 0.9336, 0.8825, 0.6976], ["O", 0.3771, 0.373, 0.9856], ["O", 0.8846, 0.8827, 0.4338], ["Zr", 0.2063, 0.2441, 0.8335], ["Ga", 0.4746, 0.7213, 0.6754], ["O", 0.2426, 0.8423, 0.7502], ["Ga", 0.7103, 0.576, 0.6846], ["O", 0.2991, 0.7594, 0.4694], ["O", 0.2717, 0.0856, 0.7076], ["O", 0.4339, 0.0572, 0.9096], ["O", 0.1309, 0.6378, 0.4277], ["O", 0.9989, 0.8416, 0.8478], ["O", 0.0767, 0.574, 0.8834], ["Ga", 0.5341, 0.5912, 0.6012], ["Zr", 0.6835, 0.3494, 0.7924], ["O", 0.2485, 0.1776, 0.5496], ["Zr", 0.6965, 0.4769, 0.8954], ["O", 0.3866, 0.0635, 0.7936], ["O", 0.1528, 0.6835, 0.5677], ["O", 0.187, 0.0846, 0.8678], ["O", 0.7695, 0.2092, 0.6989], ["Ga", 0.8678, 0.2648, 0.5235], ["O", 0.5273, 0.5343, 0.4672], ["O", 0.7414, 0.2526, 0.5655], ["O", 0.3035, 0.6056, 0.8253], ["O", 0.8089, 0.5754, 0.8588], ["O", 0.103, 0.0766, 0.7879], ["O", 0.2096, 0.9989, 0.9511], ["Zr", 0.8876, 0.8684, 0.5037], ["Ga", 0.6975, 0.1537, 0.6103], ["Zr", 0.7747, 0.4448, 0.5884], ["O", 0.2189, 0.7629, 0.903], ["O", 0.3688, 0.1141, 0.6325], ["O", 0.5723, 0.2534, 0.7531], ["O", 0.1011, 0.1859, 0.6296], ["O", 0.028, 0.4837, 0.4763], ["O", 0.1258, 0.4439, 0.5691], ["O", 0.4492, 0.8713, 0.8625], ["Ga", 0.1363, 0.6435, 0.9336], ["O", 0.8723, 0.351, 0.6327], ["Ga", 0.1629, 0.9943, 0.7428], ["O", 0.8486, 0.0816, 0.6272], ["Zr", 0.257, 0.5541, 0.6011], ["O", 0.0429, 0.2979, 0.7098], ["Zr", 0.3958, 0.8811, 0.8026], ["Ga", 0.5128, 0.6016, 0.5171], ["Zr", 0.4029, 0.1726, 0.7448], ["Zr", 0.8369, 0.7606, 0.8364], ["O", 0.5037, 0.7711, 0.5227], ["O", 0.444, 0.9773, 0.4616], ["Ga", 0.1454, 0.8507, 0.566], ["O", 0.8673, 0.8779, 0.9873], ["O", 0.0087, 0.7085, 0.9592], ["O", 0.4551, 0.9864, 0.5505], ["O", 0.9256, 0.0943, 0.8595], ["Ga", 0.4864, 0.0006, 0.6603], ["O", 0.7161, 0.5253, 0.9546], ["O", 0.5861, 0.2668, 0.6371], ["O", 0.878, 0.5831, 0.6882], ["O", 0.367, 0.3668, 0.44], ["O", 0.5514, 0.2704, 0.9437], ["Ga", 0.1465, 0.2772, 0.581], ["O", 0.2141, 0.947, 0.61]]}, "structure_after_r2scan": {"lattice_angstrom": [[10.88, 0.0, 0.0], [0.0, 10.88, 0.0], [0.0, 0.0, 32.012]], "sites_fractional": [["Si", 0.9937, 0.9898, 0.4241], ["Si", 0.2673, 0.269, 0.423], ["Si", 0.032, 0.5218, 0.4275], ["Si", 0.2439, 0.7246, 0.4217], ["Si", 0.5179, 0.0254, 0.4241], ["Si", 0.7338, 0.2201, 0.4275], ["Si", 0.472, 0.4727, 0.4262], ["Si", 0.769, 0.7801, 0.4274], ["Si", 0.1256, 0.3774, 0.3826], ["Si", 0.3798, 0.1316, 0.3816], ["Si", 0.1378, 0.8793, 0.3843], ["Si", 0.3798, 0.6162, 0.3803], ["Si", 0.6268, 0.3714, 0.3872], ["Si", 0.878, 0.1269, 0.3829], ["Si", 0.6235, 0.8771, 0.384], ["Si", 0.8735, 0.6237, 0.3886], ["Si", 0.0012, 0.2521, 0.3402], ["Si", 0.2543, 0.0045, 0.34], ["Si", 0.0003, 0.7514, 0.3426], ["Si", 0.249, 0.4988, 0.3384], ["Si", 0.505, 0.2544, 0.3397], ["Si", 0.7514, 0.9992, 0.3402], ["Si", 0.5023, 0.7495, 0.3403], ["Si", 0.7496, 0.5004, 0.3431], ["Si", 0.125, 0.125, 0.2974], ["Si", 0.375, 0.375, 0.2974], ["Si", 0.125, 0.625, 0.2974], ["Si", 0.375, 0.875, 0.2974], ["Si", 0.625, 0.125, 0.2974], ["Si", 0.875, 0.375, 0.2974], ["Si", 0.625, 0.625, 0.2974], ["Si", 0.875, 0.875, 0.2974], ["Si", 0.0, 0.0, 0.2549], ["Si", 0.25, 0.25, 0.2549], ["Si", 0.0, 0.5, 0.2549], ["Si", 0.25, 0.75, 0.2549], ["Si", 0.5, 0.0, 0.2549], ["Si", 0.75, 0.25, 0.2549], ["Si", 0.5, 0.5, 0.2549], ["Si", 0.75, 0.75, 0.2549], ["Si", 0.125, 0.375, 0.2124], ["Si", 0.375, 0.125, 0.2124], ["Si", 0.125, 0.875, 0.2124], ["Si", 0.375, 0.625, 0.2124], ["Si", 0.625, 0.375, 0.2124], ["Si", 0.875, 0.125, 0.2124], ["Si", 0.625, 0.875, 0.2124], ["Si", 0.875, 0.625, 0.2124], ["Si", 0.0, 0.25, 0.1699], ["Si", 0.25, 0.0, 0.1699], ["Si", 0.0, 0.75, 0.1699], ["Si", 0.25, 0.5, 0.1699], ["Si", 0.5, 0.25, 0.1699], ["Si", 0.75, 0.0, 0.1699], ["Si", 0.5, 0.75, 0.1699], ["Si", 0.75, 0.5, 0.1699], ["Si", 0.125, 0.125, 0.1274], ["Si", 0.375, 0.375, 0.1274], ["Si", 0.125, 0.625, 0.1274], ["Si", 0.375, 0.875, 0.1274], ["Si", 0.625, 0.125, 0.1274], ["Si", 0.875, 0.375, 0.1274], ["Si", 0.625, 0.625, 0.1274], ["Si", 0.875, 0.875, 0.1274], ["Si", 0.9965, 0.0038, 0.0845], ["Si", 0.2513, 0.2471, 0.0825], ["Si", 0.0019, 0.4986, 0.0838], ["Si", 0.2501, 0.7483, 0.0837], ["Si", 0.4968, 0.0048, 0.0839], ["Si", 0.7472, 0.2493, 0.0849], ["Si", 0.5007, 0.5022, 0.0841], ["Si", 0.7463, 0.7488, 0.0859], ["Si", 0.1221, 0.3682, 0.0395], ["Si", 0.378, 0.1265, 0.036], ["Si", 0.1188, 0.8748, 0.043], ["Si", 0.3786, 0.625, 0.0394], ["Si", 0.6259, 0.3756, 0.0417], ["Si", 0.8646, 0.1231, 0.041], ["Si", 0.6199, 0.8733, 0.0443], ["Si", 0.8703, 0.6251, 0.0434], ["Si", 0.9678, 0.2639, 0.9983], ["Si", 0.2596, 0.9755, 0.9996], ["Si", 0.9664, 0.7745, 0.0028], ["Si", 0.2722, 0.475, 0.0008], ["Si", 0.4897, 0.28, 0.9943], ["Si", 0.7554, 0.9755, 0.0001], ["Si", 0.4813, 0.7789, 0.9979], ["Si", 0.7702, 0.4803, 0.0007], ["O", 0.2248, 0.8758, 0.8346], ["O", 0.9143, 0.8283, 0.6441], ["O", 0.3932, 0.5735, 0.561], ["O", 0.9935, 0.194, 0.9541], ["O", 0.1937, 0.1981, 0.4598], ["O", 0.7721, 0.912, 0.806], ["O", 0.0122, 0.7637, 0.7259], ["O", 0.541, 0.7771, 0.9508], ["O", 0.5079, 0.4635, 0.7903], ["O", 0.7406, 0.7781, 0.4781], ["O", 0.636, 0.4685, 0.7189], ["Zr", 0.586, 0.8862, 0.57], ["Zr", 0.9692, 0.458, 0.8498], ["O", 0.6155, 0.0122, 0.6235], ["O", 0.9049, 0.5947, 0.5951], ["Zr", 0.1978, 0.6973, 0.7153], ["O", 0.0011, 0.6303, 0.811], ["Ga", 0.7681, 0.0603, 0.8343], ["O", 0.5273, 0.5251, 0.8803], ["Zr", 0.01, 0.5586, 0.5331], ["O", 0.6837, 0.0059, 0.9564], ["O", 0.5367, 0.8468, 0.7724], ["O", 0.3911, 0.8751, 0.6739], ["O", 0.0482, 0.0146, 0.6958], ["O", 0.8589, 0.4473, 0.5349], ["Zr", 0.5111, 0.2049, 0.8895], ["O", 0.8034, 0.2544, 0.4708], ["Ga", 0.9669, 0.6586, 0.6434], ["O", 0.7866, 0.6977, 0.7732], ["O", 0.1368, 0.6478, 0.6551], ["O", 0.543, 0.0754, 0.7104], ["O", 0.3746, 0.6283, 0.7224], ["Ga", 0.0564, 0.9991, 0.8395], ["Ga", 0.1992, 0.0685, 0.6548], ["O", 0.3639, 0.8703, 0.9885], ["O", 0.6251, 0.7284, 0.7019], ["O", 0.8523, 0.3551, 0.887], ["O", 0.6295, 0.1171, 0.44], ["O", 0.3666, 0.3109, 0.8552], ["O", 0.9785, 0.7259, 0.5097], ["Zr", 0.2818, 0.9435, 0.8998], ["Ga", 0.6201, 0.311, 0.6949], ["O", 0.2918, 0.3675, 0.6132], ["O", 0.7677, 0.9165, 0.5576], ["O", 0.8418, 0.4433, 0.7851], ["O", 0.2241, 0.5255, 0.9564], ["O", 0.078, 0.3704, 0.8045], ["O", 0.084, 0.311, 0.8762], ["O", 0.5559, 0.7659, 0.6156], ["Ga", 0.8832, 0.9448, 0.6014], ["O", 0.402, 0.601, 0.6428], ["Ga", 0.4166, 0.4839, 0.8408], ["Ga", 0.379, 0.8624, 0.4957], ["O", 0.7482, 0.1631, 0.7878], ["O", 0.7294, 0.8196, 0.8834], ["O", 0.6345, 0.324, 0.8521], ["Ga", 0.4634, 0.4902, 0.7353], ["O", 0.4272, 0.3451, 0.6981], ["O", 0.6553, 0.5309, 0.6357], ["Ga", 0.4088, 0.2894, 0.6419], ["O", 0.1198, 0.5466, 0.7397], ["Zr", 0.1572, 0.7029, 0.8455], ["Ga", 0.3131, 0.0402, 0.5707], ["Zr", 0.5965, 0.9093, 0.9111], ["O", 0.6384, 0.0768, 0.8705], ["O", 0.2758, 0.3013, 0.7691], ["Zr", 0.9269, 0.5906, 0.7546], ["Ga", 0.6891, 0.824, 0.7534], ["Ga", 0.9557, 0.2216, 0.9009], ["O", 0.63, 0.555, 0.5568], ["O", 0.7795, 0.9426, 0.7212], ["O", 0.014, 0.0166, 0.4769], ["O", 0.9989, 0.9252, 0.5605], ["O", 0.0039, 0.224, 0.5386], ["Ga", 0.1119, 0.1406, 0.5036], ["Ga", 0.7056, 0.0963, 0.7352], ["Zr", 0.9411, 0.2316, 0.6673], ["Ga", 0.1324, 0.3762, 0.7504], ["O", 0.875, 0.3787, 0.9871], ["O", 0.2543, 0.9206, 0.5308], ["Ga", 0.9302, 0.8901, 0.6988], ["O", 0.376, 0.3743, 0.9866], ["O", 0.8865, 0.8836, 0.436], ["Zr", 0.2007, 0.2431, 0.8334], ["Ga", 0.4732, 0.7327, 0.6742], ["O", 0.2385, 0.8532, 0.7506], ["Ga", 0.7064, 0.5908, 0.6855], ["O", 0.3056, 0.7429, 0.4671], ["O", 0.2662, 0.0949, 0.7097], ["O", 0.4305, 0.0572, 0.9125], ["O", 0.127, 0.6363, 0.4303], ["O", 0.997, 0.8438, 0.8489], ["O", 0.0694, 0.5752, 0.8848], ["Ga", 0.5286, 0.6011, 0.6016], ["Zr", 0.6795, 0.3522, 0.794], ["O", 0.2276, 0.1697, 0.5488], ["Zr", 0.6924, 0.4764, 0.8972], ["O", 0.3863, 0.0775, 0.7957], ["O", 0.1481, 0.6809, 0.5696], ["O", 0.1827, 0.0828, 0.8693], ["O", 0.766, 0.2165, 0.6991], ["Ga", 0.8506, 0.2798, 0.5229], ["O", 0.5279, 0.537, 0.468], ["O", 0.7349, 0.2643, 0.5679], ["O", 0.294, 0.5943, 0.828], ["O", 0.8039, 0.576, 0.86], ["O", 0.1032, 0.0824, 0.7906], ["O", 0.2052, 0.9999, 0.9528], ["Zr", 0.8869, 0.8718, 0.5045], ["Ga", 0.6955, 0.1597, 0.6116], ["Zr", 0.7718, 0.4556, 0.5905], ["O", 0.2163, 0.7613, 0.9043], ["O", 0.368, 0.1223, 0.6361], ["O", 0.5735, 0.2599, 0.7515], ["O", 0.1007, 0.1941, 0.6314], ["O", 0.0238, 0.4809, 0.4768], ["O", 0.1198, 0.4456, 0.5712], ["O", 0.4475, 0.8777, 0.8637], ["Ga", 0.1325, 0.642, 0.9352], ["O", 0.8693, 0.3612, 0.6349], ["Ga", 0.1563, 0.0032, 0.7436], ["O", 0.8511, 0.0921, 0.627], ["Zr", 0.2543, 0.5558, 0.6021], ["O", 0.0369, 0.3091, 0.7114], ["Zr", 0.3945, 0.8938, 0.8046], ["Ga", 0.5108, 0.6051, 0.5174], ["Zr", 0.4011, 0.1804, 0.7452], ["Zr", 0.8346, 0.7601, 0.8386], ["O", 0.5031, 0.7765, 0.5251], ["O", 0.4475, 0.9811, 0.4656], ["Ga", 0.146, 0.8476, 0.5677], ["O", 0.8662, 0.8788, 0.9891], ["O", 0.0055, 0.7119, 0.9593], ["O", 0.471, 0.0159, 0.5579], ["O", 0.9198, 0.096, 0.8607], ["Ga", 0.485, 0.0075, 0.661], ["O", 0.7123, 0.5248, 0.9559], ["O", 0.5842, 0.2736, 0.6389], ["O", 0.8741, 0.5931, 0.6893], ["O", 0.3665, 0.3718, 0.4411], ["O", 0.5494, 0.27, 0.9454], ["Ga", 0.1403, 0.2798, 0.5818], ["O", 0.2123, 0.9542, 0.6108]]}, "definitions": "The barrier for holes is the channel's valence edge less the insulator's, and that for electrons is the insulator's conduction edge less the channel's. By our own rule, the glass's valence edge passes over one filled level for every 20 anions, which in oxides usually puts it 0.2 to 0.7 eV under the highest, and with nitrogen can put it further. Its conduction edge passes over up to as many empty levels that are spread over fewer than ten atoms.", "run_times": ["r²SCAN and HSE06 on the channel's crystal in our DFT code (8 atoms): 26 s on 16 vCPUs (Intel Xeon).", "melt, quench and vibrations of the glass with PET-MAD, 6 runs (108 atoms): 845 to 2,530 s each on 4 vCPUs (AMD EPYC, Intel Xeon).", "r²SCAN relaxation of the glass in our DFT code, 6 runs (108 atoms): 100 to 278 s each on 16 vCPUs (AMD EPYC, Intel Xeon).", "levels of the glass in our DFT code, once with HSE06 and twice with dielectric-dependent PBE0, 6 runs (108 atoms): 224 to 487 s each on 16 vCPUs (AMD EPYC, Intel Xeon).", "melt and quench of the insulator on the channel with PET-MAD, 10 runs (231 atoms): 720 to 1,363 s each on 16 vCPUs (AMD EPYC, Intel Xeon).", "r²SCAN relaxation of the stack in our DFT code, 10 runs (231 atoms): 115 to 566 s each on 16 vCPUs (AMD EPYC, Intel Xeon)."]}